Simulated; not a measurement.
{"formula": "MgPt2", "space_group": "Pnma", "property": "orbital make-up of the electronic states", "method": {"name": "r²SCAN, with Löwdin's projections of the states", "program": "our DFT code", "known_error": "In our tests on 61 crystals, our DFT code and VASP agreed within 0.05 eV on a centre and 1 point on a share nine times in ten, but another choice of orbitals often changes a share by 10 to 60% of itself, and typically moves a centre by 0.1 eV, or by 0.3 for an early metal's d and 0.7 for a metal's p."}, "notes": ["Our DFT code projects the states on free atoms' orbitals, made orthogonal by Löwdin's method, and our own script averages over energy, so counts and shares are approximate.", "A shell's centre is the mean energy of the middle 80% of its filled states, over all its element's atoms, and its marks are the means around their 10% and 90% points. Its count includes its share of the bonds, so a formally empty shell has one too.", "Energies are from the Fermi level, and states are counted down to −12 eV. A shell may have gaps between its marks, so its centre is a mean and needn't be a level. Weight in a distant band can pull a mark far out, and the centre too.", "Densities of states are of both spins, and are converged to about 5%, except beside narrow peaks and in dips. Those at the Fermi level are averaged over about 0.1 eV, so beside a steep edge they take in its tail.", "The rest of the states lies in shells that aren't named, such as most elements' outer s, or in no orbital, as between the atoms. Most metals' empty p shells aren't projected on, so their neighbours' counts and shares take in part of that weight.", "These states are calculated without spin–orbit coupling, which would split Pt 5d."], "structure": {"cell": {"a": 5.54, "b": 3.985, "c": 8.35}, "sites": [["Mg", "4c", 0.14, 0.25, 0.0942], ["Pt", "4c", 0.1118, 0.25, 0.7587], ["Pt", "4c", 0.1285, 0.25, 0.4207]], "relaxed_in": "r²SCAN", "starting_structure": "a calculated one from the Alexandria database"}, "values": {"filled_shells": {"Pt 5d": {"electrons_per_atom": 9.2, "centre_eV": -3.22, "lower_mark_eV": -5.4, "upper_mark_eV": -1.1}}, "states_at_the_fermi_level_per_eV_per_atom": 0.43, "mean_states_per_eV_per_atom_in_ranges_from_the_fermi_level": {"−1.5 to 0 eV": 0.83, "−0.3 to 0 eV": 0.33, "0 to 0.3 eV": 0.44, "0 to 1.5 eV": 0.33}, "shares_at_the_fermi_level_percent": {"Pt 5d": 76, "the rest": 24}, "states_at_the_fermi_level_per_eV_per_atom_of_its_element": {"Pt 5d": 0.49}}, "ground_state": {"method": "r²SCAN", "program": "our DFT code", "energy_above_hull_meV_per_atom": 18, "magnetic_order": "none"}, "notes_on_the_results": {"notes": ["Within 1.5 eV of the Fermi level the density of states, per eV and atom and averaged over about 0.1 eV, is highest (1.48) at −1.30 eV. Within 1.5 eV of the Fermi level it is lowest (0.20) at +1.45 eV.", "The remaining notes are on the crystal's structure and ground state.", "Another structure of this formula, one from Alexandria in space group I4_1/amd, lies 18 meV per atom below the crystal."]}, "run_times": {"this_property": ["Our DFT code, r²SCAN single point with density of states (12 atoms, 315 k-points, 1,632-point k-mesh for the density of states): 39 s on 16 vCPUs (Intel Xeon)."]}}